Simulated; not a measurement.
{"formula": "Ni2IrCu", "space_group": "Cmmm", "property": "plasma frequency and Fermi velocity", "method": {"name": "r²SCAN", "program": "The DFT code and BoltzTraP2 26.3.1", "known_error": "In our tests on 28 metals, its plasma frequencies missed the measured ones by 13% in the median and were mostly too high, most of all in the magnets Fe and FeSn, at 1.7 and 2.6 times the measured."}, "notes": ["BoltzTraP2 interpolated the bands from 1720 irreducible k-points. The sums over the Fermi surface are at 300 K, without spin–orbit coupling. The plasma frequency is Drude's, unscreened. All electrons are taken to have one mean free path λ, which isn't calculated. Correlations that make electrons heavier are left out.", "These are the figures of the magnetic order that is given, and can change much with that order.", "The remaining notes are on the crystal's structure and ground state.", "r²SCAN can give a metal moments that are too large, or that the real one lacks, and can choose the wrong order."], "structure": {"cell": {"a": 5.128, "b": 7.179, "c": 2.568}, "sites": [["Ni", "4e", 0.25, 0.25, 0], ["Ir", "2c", 0.5, 0, 0.5], ["Cu", "2d", 0, 0, 0.5]], "relaxed_in": "r²SCAN", "starting_structure": "a calculated one from the Alexandria database"}, "values": {"plasma_frequency_eV": 5.7, "rms_fermi_velocity_1e5_m_per_s": 3.92, "resistivity_times_mean_free_path_1e-16_ohm_m2": 6.81, "lowest_plasma_frequency_eV": 4.87, "highest_plasma_frequency_eV": 6.75, "resistivity_times_mean_free_path_along_best_axis_1e-16_ohm_m2": 5.2, "resistivity_times_mean_free_path_along_worst_axis_1e-16_ohm_m2": 8.17, "spin_polarisation_of_current_percent": 12}, "ground_state": {"method": "r²SCAN", "program": "dft", "energy_above_hull_meV_per_atom": 43, "magnetic_order": "ferromagnetic"}, "notes_on_the_results": {"notes": ["The plasma frequency is 6.75 eV along c, 5.29 along b and 4.87 along a, with a root mean square of 5.70.", "The resistivity times λ is 5.20 × 10⁻¹⁶ Ω m² along c, 7.95 along b and 8.17 along a, with a harmonic mean of 6.81.", "The mean plasma frequency is 4.26 eV for the majority spin and 3.78 eV for the minority spin, which add in squares. In these sums the two spins have 0.27 and 0.69 states per eV and atom, with root-mean-square velocities of 5.52 and 3.07 × 10⁵ m/s. With one relaxation time, the current's spin polarisation is 12%, in favour of the majority spin."]}, "run_times": {"this_property": ["r²SCAN single point with band energies, 7 runs (4 atoms, 4,394 k-points, spin-polarised): from 11 s (bands at 686 k-points) to 21 s (bands at 320 k-points) on 16 vCPUs (AMD EPYC), summing to 2.0 min.", "BoltzTraP2, band interpolation and Boltzmann transport, 3 runs (4 atoms, 18 bands): from 16 s (250 irreducible k-points) to 35 s (1,720 irreducible k-points) on 4 vCPUs (AMD EPYC), summing to 74 s.", "Together these used 38 vCPU-minutes."]}}